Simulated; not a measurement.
{"series": "Core levels after adsorption of EtOH on hydroxylated HfO₂", "what_changes": "its form and face", "about": "These values are gathered from the members' own records, and the series may have further members that aren't given here. A pair of members is compared in the methods that have both. The methods disagree on it if two put it in opposite orders, each by more than any stated margin, and it's otherwise too close to tell if one is within that margin. Signs are counted likewise. A percentage is null where the mean size is within the margin. Agreement between methods doesn't show that they're right.", "quantities": [{"quantity": "O 1s binding energy from the clean face's vacuum level, in eV", "methods_and_checks": ["Plane-wave PAW DFT in VASP 6.6.1, as the difference of total energies with and without a core hole, corrected on a surface for the hole's periodic images. Each functional takes the same structure, which r²SCAN+rVV10 in our DFT code relaxed, mostly from a learned potential's proposal. Each element's binding energies are tied to one measured line, so the functionals' agreement on their size shows little, and it's their changes between members that test them. The runs have a frozen core, and on our test molecules r²SCAN's 2p shifts of Al, Si, P and S were on average 6 to 7% larger than all-electron PySCF's, by up to 0.6 eV, and some metals' were off by as large a share or more. A small shift whose initial- and final-state parts nearly cancel can be off by a larger one. A member with unlike atoms of an element gives the sort that its note names. Unless the quantity names an element, that atom can be of another element from one member to the next, as the one that binds comes first. Outside metals each face has its own zero, its vacuum level, so a change of binding energy between faces includes that of their potentials, and spectra wouldn't show it as it stands. Members can differ in their site and coverage, and their own records have the known errors."], "members": [{"member": "hydroxylated monoclinic HfO₂(-111), with 2.3 terminal OH and 2.3 bridging OH per nm²", "note": "1s of O in EtOH, bonded to H and C, and to Hf of the surface; its sort is unchecked against measurements", "r²SCAN": 537.82, "HSE06": 537.83, "PBEsol": 537.83}, {"member": "hydroxylated monoclinic HfO₂(001), with 7.6 bridging OH per nm²", "note": "1s of O in EtOH, bonded to H and C, and to Hf of the surface; its sort is unchecked against measurements", "r²SCAN": 538.52, "HSE06": 538.55, "PBEsol": 538.51}, {"member": "amorphous HfO₂ with 6.7 OH per nm²", "note": "1s of O in EtOH, bonded to H and C, and to Hf of the surface; its sort is unchecked against measurements", "r²SCAN": 538.05, "HSE06": 538.07, "PBEsol": 538.0}], "agreement": {"margin": 0.1, "all methods": {"on_each_member's_sign": {"agree": 3, "disagree": 0}, "on_each_pair's_order": {"agree": 3, "disagree": 0}}, "HSE06 against r²SCAN": {"on_each_member's_sign": {"agree": 3, "disagree": 0}, "on_each_pair's_order": {"agree": 3, "disagree": 0}, "mean_difference": 0.02, "mean_absolute_difference_as_percent_of_the_mean_size": 0.0, "mean_absolute_difference_in_changes_between_members_as_percent_of_their_mean_size": 2.9}, "PBEsol against r²SCAN": {"on_each_member's_sign": {"agree": 3, "disagree": 0}, "on_each_pair's_order": {"agree": 3, "disagree": 0}, "mean_difference": -0.0167, "mean_absolute_difference_as_percent_of_the_mean_size": 0.0, "mean_absolute_difference_in_changes_between_members_as_percent_of_their_mean_size": 8.6}}}, {"quantity": "shift from free EtOH's O bonded to H and C, in eV", "methods_and_checks": ["Plane-wave PAW DFT in VASP 6.6.1, as the difference of total energies with and without a core hole, corrected on a surface for the hole's periodic images. Each functional takes the same structure, which r²SCAN+rVV10 in our DFT code relaxed, mostly from a learned potential's proposal. Each element's binding energies are tied to one measured line, so the functionals' agreement on their size shows little, and it's their changes between members that test them. The runs have a frozen core, and on our test molecules r²SCAN's 2p shifts of Al, Si, P and S were on average 6 to 7% larger than all-electron PySCF's, by up to 0.6 eV, and some metals' were off by as large a share or more. A small shift whose initial- and final-state parts nearly cancel can be off by a larger one. A member with unlike atoms of an element gives the sort that its note names. Unless the quantity names an element, that atom can be of another element from one member to the next, as the one that binds comes first. Outside metals each face has its own zero, its vacuum level, so a change of binding energy between faces includes that of their potentials, and spectra wouldn't show it as it stands. Members can differ in their site and coverage, and their own records have the known errors."], "members": [{"member": "hydroxylated monoclinic HfO₂(-111), with 2.3 terminal OH and 2.3 bridging OH per nm²", "note": "1s of O in EtOH, bonded to H and C, and to Hf of the surface; counted from free EtOH's O bonded to H and C; its sort is unchecked against measurements", "r²SCAN": -0.94, "HSE06": -0.93, "PBEsol": -1.0}, {"member": "hydroxylated monoclinic HfO₂(001), with 7.6 bridging OH per nm²", "note": "1s of O in EtOH, bonded to H and C, and to Hf of the surface; counted from free EtOH's O bonded to H and C; its sort is unchecked against measurements", "r²SCAN": -0.24, "HSE06": -0.21, "PBEsol": -0.32}, {"member": "amorphous HfO₂ with 6.7 OH per nm²", "note": "1s of O in EtOH, bonded to H and C, and to Hf of the surface; counted from free EtOH's O bonded to H and C; its sort is unchecked against measurements", "r²SCAN": -0.71, "HSE06": -0.69, "PBEsol": -0.83}], "agreement": {"margin": 0.1, "all methods": {"on_each_member's_sign": {"agree": 3, "disagree": 0}, "on_each_pair's_order": {"agree": 3, "disagree": 0}}, "HSE06 against r²SCAN": {"on_each_member's_sign": {"agree": 3, "disagree": 0}, "on_each_pair's_order": {"agree": 3, "disagree": 0}, "mean_difference": 0.02, "mean_absolute_difference_as_percent_of_the_mean_size": 3.2, "mean_absolute_difference_in_changes_between_members_as_percent_of_their_mean_size": 2.9}, "PBEsol against r²SCAN": {"on_each_member's_sign": {"agree": 3, "disagree": 0}, "on_each_pair's_order": {"agree": 3, "disagree": 0}, "mean_difference": -0.0867, "mean_absolute_difference_as_percent_of_the_mean_size": 13.8, "mean_absolute_difference_in_changes_between_members_as_percent_of_their_mean_size": 8.6}}}, {"quantity": "C 1s binding energy from the clean face's vacuum level, in eV", "methods_and_checks": ["Plane-wave PAW DFT in VASP 6.6.1, as the difference of total energies with and without a core hole, corrected on a surface for the hole's periodic images. Each functional takes the same structure, which r²SCAN+rVV10 in our DFT code relaxed, mostly from a learned potential's proposal. Each element's binding energies are tied to one measured line, so the functionals' agreement on their size shows little, and it's their changes between members that test them. The runs have a frozen core, and on our test molecules r²SCAN's 2p shifts of Al, Si, P and S were on average 6 to 7% larger than all-electron PySCF's, by up to 0.6 eV, and some metals' were off by as large a share or more. A small shift whose initial- and final-state parts nearly cancel can be off by a larger one. A member with unlike atoms of an element gives the sort that its note names. Unless the quantity names an element, that atom can be of another element from one member to the next, as the one that binds comes first. Outside metals each face has its own zero, its vacuum level, so a change of binding energy between faces includes that of their potentials, and spectra wouldn't show it as it stands. Members can differ in their site and coverage, and their own records have the known errors."], "members": [{"member": "hydroxylated monoclinic HfO₂(-111), with 2.3 terminal OH and 2.3 bridging OH per nm²", "note": "1s of C in EtOH, bonded to 2 H, O and C; its sort is unchecked against measurements", "r²SCAN": 291.52, "HSE06": 291.58, "PBEsol": 291.45}, {"member": "hydroxylated monoclinic HfO₂(001), with 7.6 bridging OH per nm²", "note": "1s of C in EtOH, bonded to 2 H, O and C; its sort is unchecked against measurements", "r²SCAN": 292.12, "HSE06": 292.2, "PBEsol": 292.04}, {"member": "amorphous HfO₂ with 6.7 OH per nm²", "note": "1s of C in EtOH, bonded to 2 H, O and C; its sort is unchecked against measurements", "r²SCAN": 291.41, "HSE06": 291.48, "PBEsol": 291.29}], "agreement": {"margin": 0.1, "all methods": {"on_each_member's_sign": {"agree": 3, "disagree": 0}, "on_each_pair's_order": {"agree": 2, "disagree": 0, "too_close_to_tell": 1}}, "HSE06 against r²SCAN": {"on_each_member's_sign": {"agree": 3, "disagree": 0}, "on_each_pair's_order": {"agree": 2, "disagree": 0, "too_close_to_tell": 1}, "mean_difference": 0.07, "mean_absolute_difference_as_percent_of_the_mean_size": 0.0, "mean_absolute_difference_in_changes_between_members_as_percent_of_their_mean_size": 2.8}, "PBEsol against r²SCAN": {"on_each_member's_sign": {"agree": 3, "disagree": 0}, "on_each_pair's_order": {"agree": 3, "disagree": 0}, "mean_difference": -0.09, "mean_absolute_difference_as_percent_of_the_mean_size": 0.0, "mean_absolute_difference_in_changes_between_members_as_percent_of_their_mean_size": 7.0}}}, {"quantity": "shift from free EtOH's C bonded to 2 H, O and C, in eV", "methods_and_checks": ["Plane-wave PAW DFT in VASP 6.6.1, as the difference of total energies with and without a core hole, corrected on a surface for the hole's periodic images. Each functional takes the same structure, which r²SCAN+rVV10 in our DFT code relaxed, mostly from a learned potential's proposal. Each element's binding energies are tied to one measured line, so the functionals' agreement on their size shows little, and it's their changes between members that test them. The runs have a frozen core, and on our test molecules r²SCAN's 2p shifts of Al, Si, P and S were on average 6 to 7% larger than all-electron PySCF's, by up to 0.6 eV, and some metals' were off by as large a share or more. A small shift whose initial- and final-state parts nearly cancel can be off by a larger one. A member with unlike atoms of an element gives the sort that its note names. Unless the quantity names an element, that atom can be of another element from one member to the next, as the one that binds comes first. Outside metals each face has its own zero, its vacuum level, so a change of binding energy between faces includes that of their potentials, and spectra wouldn't show it as it stands. Members can differ in their site and coverage, and their own records have the known errors."], "members": [{"member": "hydroxylated monoclinic HfO₂(-111), with 2.3 terminal OH and 2.3 bridging OH per nm²", "note": "1s of C in EtOH, bonded to 2 H, O and C; counted from free EtOH's C bonded to 2 H, O and C; its sort is unchecked against measurements", "r²SCAN": -0.82, "HSE06": -0.8, "PBEsol": -0.9}, {"member": "hydroxylated monoclinic HfO₂(001), with 7.6 bridging OH per nm²", "note": "1s of C in EtOH, bonded to 2 H, O and C; counted from free EtOH's C bonded to 2 H, O and C; its sort is unchecked against measurements", "r²SCAN": -0.22, "HSE06": -0.18, "PBEsol": -0.32}, {"member": "amorphous HfO₂ with 6.7 OH per nm²", "note": "1s of C in EtOH, bonded to 2 H, O and C; counted from free EtOH's C bonded to 2 H, O and C; its sort is unchecked against measurements", "r²SCAN": -0.93, "HSE06": -0.89, "PBEsol": -1.06}], "agreement": {"margin": 0.1, "all methods": {"on_each_member's_sign": {"agree": 3, "disagree": 0}, "on_each_pair's_order": {"agree": 2, "disagree": 0, "too_close_to_tell": 1}}, "HSE06 against r²SCAN": {"on_each_member's_sign": {"agree": 3, "disagree": 0}, "on_each_pair's_order": {"agree": 2, "disagree": 0, "too_close_to_tell": 1}, "mean_difference": 0.0333, "mean_absolute_difference_as_percent_of_the_mean_size": 5.1, "mean_absolute_difference_in_changes_between_members_as_percent_of_their_mean_size": 2.8}, "PBEsol against r²SCAN": {"on_each_member's_sign": {"agree": 3, "disagree": 0}, "on_each_pair's_order": {"agree": 3, "disagree": 0}, "mean_difference": -0.103, "mean_absolute_difference_as_percent_of_the_mean_size": 15.7, "mean_absolute_difference_in_changes_between_members_as_percent_of_their_mean_size": 7.0}}}, {"quantity": "shift from free EtOH's C bonded to 3 H and C, in eV", "methods_and_checks": ["Plane-wave PAW DFT in VASP 6.6.1, as the difference of total energies with and without a core hole, corrected on a surface for the hole's periodic images. Each functional takes the same structure, which r²SCAN+rVV10 in our DFT code relaxed, mostly from a learned potential's proposal. Each element's binding energies are tied to one measured line, so the functionals' agreement on their size shows little, and it's their changes between members that test them. The runs have a frozen core, and on our test molecules r²SCAN's 2p shifts of Al, Si, P and S were on average 6 to 7% larger than all-electron PySCF's, by up to 0.6 eV, and some metals' were off by as large a share or more. A small shift whose initial- and final-state parts nearly cancel can be off by a larger one. A member with unlike atoms of an element gives the sort that its note names. Unless the quantity names an element, that atom can be of another element from one member to the next, as the one that binds comes first. Outside metals each face has its own zero, its vacuum level, so a change of binding energy between faces includes that of their potentials, and spectra wouldn't show it as it stands. Members can differ in their site and coverage, and their own records have the known errors."], "members": [{"member": "hydroxylated monoclinic HfO₂(-111), with 2.3 terminal OH and 2.3 bridging OH per nm²", "note": "1s of C in EtOH, bonded to 3 H and C; counted from free EtOH's C bonded to 3 H and C; its sort is unchecked against measurements", "r²SCAN": -0.37, "HSE06": -0.36, "PBEsol": -0.44}, {"member": "hydroxylated monoclinic HfO₂(001), with 7.6 bridging OH per nm²", "note": "1s of C in EtOH, bonded to 3 H and C; counted from free EtOH's C bonded to 3 H and C; its sort is unchecked against measurements", "r²SCAN": -0.14, "HSE06": -0.12, "PBEsol": -0.24}, {"member": "amorphous HfO₂ with 6.7 OH per nm²", "note": "1s of C in EtOH, bonded to 3 H and C; counted from free EtOH's C bonded to 3 H and C; its sort is unchecked against measurements", "r²SCAN": -1.03, "HSE06": -1.01, "PBEsol": -1.13}], "agreement": {"margin": 0.1, "all methods": {"on_each_member's_sign": {"agree": 3, "disagree": 0}, "on_each_pair's_order": {"agree": 3, "disagree": 0}}, "HSE06 against r²SCAN": {"on_each_member's_sign": {"agree": 3, "disagree": 0}, "on_each_pair's_order": {"agree": 3, "disagree": 0}, "mean_difference": 0.0167, "mean_absolute_difference_as_percent_of_the_mean_size": 3.2, "mean_absolute_difference_in_changes_between_members_as_percent_of_their_mean_size": 1.1}, "PBEsol against r²SCAN": {"on_each_member's_sign": {"agree": 3, "disagree": 0}, "on_each_pair's_order": {"agree": 3, "disagree": 0}, "mean_difference": -0.09, "mean_absolute_difference_as_percent_of_the_mean_size": 17.5, "mean_absolute_difference_in_changes_between_members_as_percent_of_their_mean_size": 3.4}}}, {"quantity": "shift from the substrate's own line, of a surface atom that the species has changed, in eV", "methods_and_checks": ["Plane-wave PAW DFT in VASP 6.6.1, as the difference of total energies with and without a core hole, corrected on a surface for the hole's periodic images. Each functional takes the same structure, which r²SCAN+rVV10 in our DFT code relaxed, mostly from a learned potential's proposal. Each element's binding energies are tied to one measured line, so the functionals' agreement on their size shows little, and it's their changes between members that test them. The runs have a frozen core, and on our test molecules r²SCAN's 2p shifts of Al, Si, P and S were on average 6 to 7% larger than all-electron PySCF's, by up to 0.6 eV, and some metals' were off by as large a share or more. A small shift whose initial- and final-state parts nearly cancel can be off by a larger one. A member with unlike atoms of an element gives the sort that its note names. Unless the quantity names an element, that atom can be of another element from one member to the next, as the one that binds comes first. Outside metals each face has its own zero, its vacuum level, so a change of binding energy between faces includes that of their potentials, and spectra wouldn't show it as it stands. Members can differ in their site and coverage, and their own records have the known errors."], "members": [{"member": "hydroxylated monoclinic HfO₂(-111), with 2.3 terminal OH and 2.3 bridging OH per nm²", "note": "4f7/2 of surface Hf bonded to 6 O, and to O of the species; its sort is unchecked against measurements", "r²SCAN": 0.16, "HSE06": 0.18, "PBEsol": 0.15}, {"member": "hydroxylated monoclinic HfO₂(001), with 7.6 bridging OH per nm²", "note": "4f7/2 of surface Hf bonded to 6 O, and to O of the species; its sort is unchecked against measurements", "r²SCAN": 0.06, "HSE06": 0.07, "PBEsol": 0.06}, {"member": "amorphous HfO₂ with 6.7 OH per nm²", "note": "4f7/2 of surface Hf bonded to 6 O, and to O of the species; its sort is unchecked against measurements", "r²SCAN": 0.28, "HSE06": 0.3, "PBEsol": 0.26}], "agreement": {"margin": 0.1, "all methods": {"on_each_member's_sign": {"agree": 2, "disagree": 0, "too_close_to_tell": 1}, "on_each_pair's_order": {"agree": 2, "disagree": 0, "too_close_to_tell": 1}}, "HSE06 against r²SCAN": {"on_each_member's_sign": {"agree": 2, "disagree": 0, "too_close_to_tell": 1}, "on_each_pair's_order": {"agree": 2, "disagree": 0, "too_close_to_tell": 1}, "mean_difference": 0.0167, "mean_absolute_difference_as_percent_of_the_mean_size": 10.0, "mean_absolute_difference_in_changes_between_members_as_percent_of_their_mean_size": 4.5}, "PBEsol against r²SCAN": {"on_each_member's_sign": {"agree": 2, "disagree": 0, "too_close_to_tell": 1}, "on_each_pair's_order": {"agree": 2, "disagree": 0, "too_close_to_tell": 1}, "mean_difference": -0.01, "mean_absolute_difference_as_percent_of_the_mean_size": 6.0, "mean_absolute_difference_in_changes_between_members_as_percent_of_their_mean_size": 9.1}}}]}